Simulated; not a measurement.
{"formula": "CsCeIn2Br6", "space_group": "R3", "property": "magnetic ground state among collinear orders", "method": {"name": "r²SCAN+U (U = 1 eV on Ce)", "program": "dft", "known_error": "On oxides and halides of Ce and uranium we have tested it on only two measured magnets, which are too few to give its error."}, "notes": ["The moments are spins alone, and a site's is that within a sphere whose radius is about 0.4 of its atom's shortest bond.", "The electrons with a U may settle in several states, and this is the lowest that a search found in this cell. The moment on Ce is the spin alone, without the orbital moment, which opposes the spin and is usually larger.", "In our tests on UO₂, CeO₂ and CeF₃, the gap in r²SCAN+U was about 1 to 3 eV too narrow (against the measured gaps in Chen and Kaltsoyannis, J. Phys. Chem. C 126, 11426, 2022; Lukens et al., Chemical Science, 2023; and Itoh et al., Journal of Luminescence, 2009)."], "caution": "Some of these results are doubtful; see the notes after them.", "values": {"magnetic_order": "ferromagnetic", "kind_of_order_is_decided_in_this_method": false, "net_moment_μB_per_formula_unit": 1.0, "magnetisation_T": 0.027, "site_moments_μB": {"Ce": 1.01}}, "structure": {"cell": {"a": 8.35, "c": 21.198}, "sites": [["Cs", "3a", 0, 0, 0], ["Ce", "3a", 0, 0, 0.4792], ["In", "3a", 0, 0, 0.2779], ["In", "3a", 0, 0, 0.7931], ["Br", "9b", 0.0319, 0.3124, 0.5504], ["Br", "9b", 0.0463, 0.7576, 0.3878]], "relaxed_in": "r²SCAN+U (U = 1 eV on Ce)", "starting_structure": "a calculated one from the Alexandria database"}, "ground_state": {"method": "r²SCAN+U", "program": "dft", "energy_above_hull_meV_per_atom": 49}, "notes_on_the_results": {"notes": ["The magnetic order is undecided, since the lowest states are too close to rank with confidence. One of them has opposed spins and no net moment, and the values are for another. The spins lie 8.3 Å or more apart and hardly couple, so they would be paramagnetic at all but the lowest temperatures.", "This is the lowest state found from five collinear starts. With the full k-points, and relaxed only where that promised a gain, the best other state, in which the share of Ce–Ce pairs that are opposed is 2/3 at 8.35 Å and 1/3 at 8.55 Å, lies within 0.1 meV per Ce of it."]}}